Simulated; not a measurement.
{"formula": "LaFe2SiP", "space_group": "I4mm", "property": "orbital make-up of the electronic states", "method": {"name": "r²SCAN, with Löwdin's projections of the states", "program": "our DFT code", "known_error": "In our tests on 61 crystals, our DFT code and VASP agreed within 0.05 eV on a centre and 1 point on a share nine times in ten, but another choice of orbitals often changes a share by 10 to 60% of itself, and typically moves a centre by 0.1 eV, or by 0.3 for an early metal's d and 0.7 for a metal's p."}, "notes": ["Our DFT code projects the states on free atoms' orbitals, made orthogonal by Löwdin's method, and our own script averages over energy, so counts and shares are approximate.", "A shell's centre is the mean energy of the middle 80% of its filled states, over all its element's atoms, and its marks are the means around their 10% and 90% points. Its count includes its share of the bonds, so a formally empty shell has one too.", "Energies are from the Fermi level, and states are counted down to −12 eV, or −17 for La 5d, Si 3p and P 3p. A shell may have gaps between its marks, so its centre is a mean and needn't be a level. Weight in a distant band can pull a mark far out, and the centre too.", "Densities of states are of both spins, and are converged to about 5%, except beside narrow peaks and in dips. Those at the Fermi level are averaged over about 0.1 eV, so beside a steep edge they take in its tail.", "The rest of the states lies in shells that aren't named, such as most elements' outer s, or in no orbital, as between the atoms. Most metals' empty p shells aren't projected on, so their neighbours' counts and shares take in part of that weight.", "The d shell of La is wide enough to take in part of the neighbours' states, so its weight in the filled states and at the Fermi level can be too high.", "The f shell of La is empty in the free atom, so its count is mixed in from other states, and its weight in the filled states and at the Fermi level depends much on the projection.", "The remaining notes are on the crystal's structure and ground state.", "r²SCAN puts the magnetic metals Cr, Fe and Co too low in energy beside many of their compounds, so one that has been made can seem unstable, most of all where that element is among its competing phases.", "r²SCAN can give a metal moments that are too large, or that the real one lacks, and can choose the wrong order."], "caution": "The crystal's structure or ground state is in some doubt; see the notes after the results.", "structure": {"cell": {"a": 4.011, "c": 10.325}, "sites": [["La", "2a", 0, 0, 0], ["Fe", "4b", 0, 0.5, 0.2433], ["Si", "2a", 0, 0, 0.3596], ["P", "2a", 0, 0, 0.6324]], "relaxed_in": "r²SCAN", "starting_structure": "a calculated one from the Open Quantum Materials Database"}, "values": {"filled_shells": {"La 5d": {"electrons_per_atom": 2.3, "centre_eV": -3.05, "lower_mark_eV": null, "upper_mark_eV": -0.6}, "La 4f": {"electrons_per_atom": 0.2, "centre_eV": -2.11, "lower_mark_eV": -5.8, "upper_mark_eV": -0.3}, "Fe 3d": {"electrons_per_atom": 6.8, "centre_eV": -2.52, "lower_mark_eV": -4.6, "upper_mark_eV": -0.7}, "Si 3p": {"electrons_per_atom": 3.0, "centre_eV": -3.22, "lower_mark_eV": -6.0, "upper_mark_eV": -1.1}, "P 3p": {"electrons_per_atom": 3.8, "centre_eV": -4.33, "lower_mark_eV": -6.1, "upper_mark_eV": -1.8}}, "states_at_the_fermi_level_per_eV_per_atom": 0.37, "mean_states_per_eV_per_atom_in_ranges_from_the_fermi_level": {"−1.5 to 0 eV": 0.8, "−0.3 to 0 eV": 0.38, "0 to 0.3 eV": 0.48, "0 to 1.5 eV": 0.68}, "shares_at_the_fermi_level_percent": {"Fe 3d": 60, "La 5d": 16, "Si 3p": 6, "P 3p": 4, "La 4f": 3, "the rest": 10}, "states_at_the_fermi_level_per_eV_per_atom_of_its_element": {"La 5d": 0.31, "La 4f": 0.062, "Fe 3d": 0.56, "Si 3p": 0.11, "P 3p": 0.08}}, "ground_state": {"method": "r²SCAN", "program": "our DFT code", "energy_above_hull_meV_per_atom": 182, "magnetic_order": "antiferromagnetic"}, "notes_on_the_results": {"notes": ["Part of La 5d lies far down, among the s bands, which pull its lower mark down to −8.7 eV, so that isn't given as a value.", "Within 1.5 eV of the Fermi level the density of states, per eV and atom and averaged over about 0.1 eV, is highest (1.24) at −1.05 eV. It stays above half of that from −1.93 to −0.38 eV, which reaches beyond those 1.5 eV. Within 1.5 eV of the Fermi level it is lowest (0.33) at −0.10 eV.", "The remaining notes are on the crystal's structure and ground state.", "In its magnetic order, a distortion strains the crystal by up to 1.2%, which is averaged out in the structure that is given."]}, "run_times": {"this_property": ["Our DFT code, r²SCAN single point with density of states (10 atoms, 7×7×7 k-mesh, 2,028-point k-mesh for the density of states, spin-polarised): 1.9 min on 16 vCPUs (AMD EPYC)."]}}